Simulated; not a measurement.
{"material": "MgLa on InAs(110)", "family": "metallic compounds on III–V and II–VI semiconductors", "design": {"semiconductor": "InAs", "face": "(110)", "contact": "MgLa"}, "name": "MgLa on InAs(110)", "semiconductor": "InAs", "semiconductor_face": "(110)", "contact": "MgLa", "contact_structure": "relaxed from COD 1523871", "contact_space_group": "Pm-3m", "spin": "none, so any magnetic order is left out", "terminating_element": null, "segregated_element": null, "method": "Periodic cells of alternating semiconductor and contact, each with two interfaces and its own orientation of the contact, which takes the strain. The learned potential PET-MAD chose each cell's endings and arrangement. Our DFT code then relaxed all but the semiconductor's middle in r²SCAN (PAW, 480 eV). A barrier joins r²SCAN's Fermi level to the bulk's HSE06 band edges through the electrostatic potential in that middle, with spin–orbit coupling in the valence edge. It and the interface energy are means of the cell's two interfaces. The interface energy is against the bulk semiconductor and the strained contact, whose strain energy is the learned potential's, at the chemical potentials given, which are in the middle of any range that is left free, and against the pure element for any added atoms. That with no reservoir has each cell at the potentials that favour it least, of those that the two crystals allow. A relaxation has settled once its forces are under 0.12 eV/Å and the next step promises under 0.03 eV, or once they are under 0.35 eV/Å and two steps have gained under 0.03 eV.", "check_against_measurements": {"summary": "This method failed its comparison with measurements on such contacts. Against 47 published barriers of cleanly laid contacts on III–V crystals, nearly all pure metals and two on an antimony-covered face, it was 0.30 eV off (root mean square), and 0.19 eV too low on average. The difference between two contacts on one crystal was 0.22 eV off, which is worse than the 0.17 eV of predicting none, though the difference between two semiconductors under one metal did beat that. These compounds, the ordered alloys and interface energies are unchecked. So these values are this method's, and aren't known to be a real contact's.", "properties": {}}, "notes": ["arsenic's chemical potential is against its layers as r²SCAN relaxed them, which lie much further apart than in grey arsenic", "every interface is clean and at 0 K; the search lets the outer 3 to 4 Å of each crystal mix, which for a reactive metal can take up most or all of the contact, as that may be only 11 Å thick", "the search is short and can miss the lowest arrangement, and the barriers have no image lowering or band bending", "the k-mesh is shifted to leave out the zone's centre, so states at a band's very edge aren't sampled; a negative barrier means that the Fermi level lies in the band, and its size is rough", "VASP supplied the band edges' small steps from the k-mesh to the true extrema, and the spin–orbit shift"], "caution": "Some of these results are doubtful; see the notes after them.", "electron_barrier_eV": -0.5, "hole_barrier_eV": 0.75, "hse06_band_gap_eV": 0.25, "interface_energy_J_per_m2": -2.21, "interface_energy_with_no_reservoir_J_per_m2": -2.04, "values_are": "means over the cells", "cells_without_a_result": 0, "barrier_standard_error_eV": 0.13, "barrier_standard_error_is": "from these cells' scatter", "chemical_potentials_against_the_elements_eV": {"In": -0.39, "As": -0.39, "Mg": -0.13, "La": -0.13}, "cells": [{"contact_face": "(210)", "contact_strains_percent": [2.3, -2.9], "area_angstrom2": 105.5, "formula": "As56In54La26Mg20", "electron_barrier_eV": -0.37, "hole_barrier_eV": 0.62, "interface_energy_J_per_m2": -2.19, "k_mesh": [4, 2, 1], "largest_force_eV_per_angstrom": 0.07, "relaxation_settled": true, "thickest_mixed_layer_angstrom": 7.9, "contact_atoms": 46, "contact_atoms_over_3.6_angstrom_from_the_semiconductors": 4, "structure_from_the_learned_potential": {"lattice_angstrom": [[8.638, 0.0, 0.0], [0.0, 12.216, 0.0], [1.658, -2.438, 42.241]], "species": ["As", "Mg", "Mg", "Mg", "As", "La", "La", "As", "As", "Mg", "Mg", "As", "As", "As", "La", "La", "In", "La", "In", "As", "La", "La", "In", "In", "As", "As", "In", "Mg", "In", "In", "In", "As", "In", "As", "In", "In", "As", "As", "As", "In", "In", "In", "In", "As", "In", "As", "In", "As", "In", "As", "In", "As", "In", "As", "In", "As", "In", "As", "In", "As", "In", "As", "In", "As", "In", "As", "In", "As", "In", "As", "In", "As", "In", "As", "In", "As", "In", "As", "In", "As", "In", "As", "In", "As", "In", "As", "In", "As", "In", "As", "In", "As", "In", "As", "As", "In", "In", "As", "As", "In", "In", "In", "As", "As", "As", "In", "In", "In", "In", "As", "In", "In", "La", "As", "La", "La", "In", "As", "As", "La", "La", "In", "Mg", "As", "As", "Mg", "Mg", "Mg", "La", "As", "La", "In", "Mg", "As", "La", "La", "La", "As", "Mg", "Mg", "Mg", "La", "La", "La", "Mg", "Mg", "Mg", "La", "La", "La", "Mg", "Mg", "Mg", "La", "La", "La"], "cartesian_positions_angstrom": [[2.959, 8.716, -18.489], [0.668, 3.29, -17.362], [0.518, 10.634, -17.573], [0.374, 7.1, -17.339], [5.218, 3.003, -16.784], [2.971, 1.103, -16.306], [3.504, 5.455, -16.179], [6.34, 6.701, -16.169], [5.563, 11.024, -16.159], [3.24, 9.407, -15.882], [7.624, 0.466, -15.346], [1.638, 7.419, -14.973], [1.564, 3.395, -14.743], [1.274, 11.247, -14.984], [7.26, 4.121, -14.666], [7.62, 8.678, -14.307], [4.046, 2.699, -13.253], [4.774, 11.628, -13.344], [1.899, 9.562, -12.96], [6.833, 1.559, -12.9], [1.087, 1.066, -12.591], [1.949, 5.614, -12.497], [4.358, 8.295, -12.473], [5.149, 5.512, -12.393], [7.711, 6.025, -12.312], [6.39, 9.868, -11.595], [0.067, 8.697, -10.893], [6.835, 0.216, -10.47], [3.184, 11.949, -10.382], [-0.08, 4.609, -10.083], [2.332, 2.908, -10.097], [0.562, 11.346, -10.014], [2.617, 7.805, -9.893], [4.025, 4.993, -9.906], [6.156, 3.328, -9.604], [4.946, 9.498, -9.287], [6.469, 1.454, -7.692], [6.45, 7.814, -7.684], [2.298, 1.661, -7.641], [8.515, 6.033, -7.621], [4.352, 12.109, -7.587], [0.176, 0.062, -7.535], [4.396, 6.186, -7.425], [2.091, 7.464, -7.356], [2.16, 3.054, -5.399], [0.0, 10.689, -5.399], [2.16, 9.162, -5.399], [0.0, 4.581, -5.399], [6.478, 3.054, -5.399], [4.319, 10.689, -5.399], [6.478, 9.162, -5.399], [4.319, 4.581, -5.399], [4.319, 6.108, -3.239], [2.16, 1.527, -3.239], [4.319, 12.216, -3.239], [2.16, 7.635, -3.239], [0.0, 6.108, -3.239], [6.478, 1.527, -3.239], [0.0, 12.216, -3.239], [6.478, 7.635, -3.239], [6.478, 9.162, -1.08], [4.319, 4.581, -1.08], [6.478, 3.054, -1.08], [4.319, 10.689, -1.08], [2.16, 9.162, -1.08], [0.0, 4.581, -1.08], [2.16, 3.054, -1.08], [0.0, 10.689, -1.08], [0.0, 0.0, 1.08], [6.478, 7.635, 1.08], [0.0, 6.108, 1.08], [6.478, 1.527, 1.08], [4.319, 0.0, 1.08], [2.16, 7.635, 1.08], [4.319, 6.108, 1.08], [2.16, 1.527, 1.08], [2.16, 3.054, 3.239], [0.0, 10.689, 3.239], [2.16, 9.162, 3.239], [0.0, 4.581, 3.239], [6.478, 3.054, 3.239], [4.319, 10.689, 3.239], [6.478, 9.162, 3.239], [4.319, 4.581, 3.239], [4.319, 6.108, 5.399], [2.16, 1.527, 5.399], [4.319, 0.0, 5.399], [2.16, 7.635, 5.399], [0.0, 6.108, 5.399], [6.478, 1.527, 5.399], [0.0, 0.0, 5.399], [6.478, 7.635, 5.399], [6.385, 3.206, 7.4], [0.004, 4.568, 7.513], [8.572, 10.598, 7.49], [2.2, 9.228, 7.515], [2.19, 3.014, 7.576], [4.477, 10.619, 7.553], [4.217, 4.67, 7.689], [6.534, 8.847, 7.776], [8.406, 6.424, 9.33], [0.068, -0.058, 9.552], [1.954, 7.863, 9.765], [6.727, 1.84, 9.622], [2.342, 1.357, 9.714], [4.826, 12.082, 9.729], [3.858, 6.045, 10.015], [6.101, 7.583, 10.61], [7.368, 4.178, 11.204], [8.497, 10.946, 12.004], [1.39, 2.644, 11.861], [5.958, 9.76, 12.624], [0.513, 8.047, 12.334], [2.789, 4.887, 12.279], [6.761, 1.013, 12.423], [2.724, 11.576, 12.11], [5.218, 4.047, 13.356], [2.964, 9.175, 13.8], [4.28, 1.186, 13.953], [8.524, 4.145, 14.296], [3.237, 6.416, 14.756], [7.249, 9.138, 15.474], [1.902, 1.58, 14.864], [0.078, 6.898, 15.114], [1.857, 11.866, 16.783], [8.062, -0.146, 15.501], [1.591, 9.168, 16.057], [6.234, 6.041, 16.312], [4.61, 10.917, 15.739], [2.141, 3.928, 16.346], [4.938, 2.688, 16.468], [3.643, 6.983, 17.866], [6.002, 8.551, 18.006], [6.33, 0.322, 17.738], [0.526, 6.407, 18.027], [-0.165, 10.61, 18.641], [0.374, 2.17, 17.955], [6.946, 4.36, 18.317], [2.998, 4.208, 19.064], [2.972, 9.105, 19.542], [2.936, 0.195, 19.202], [5.656, 6.345, 20.361], [5.766, 10.861, 20.426], [5.798, 2.143, 20.096], [8.427, 4.364, 20.815], [8.324, 8.368, 21.097], [8.58, 0.537, 21.093], [2.405, 6.369, 21.776], [2.47, 10.892, 22.268], [2.522, 2.401, 21.899], [5.33, 3.977, 22.69], [5.061, 8.793, 22.912], [5.254, 0.713, 23.222], [7.661, 6.394, 24.018], [8.045, 10.635, 23.747], [8.27, 2.51, 23.632]]}, "structure_relaxed_in_r2scan": {"lattice_angstrom": [[8.638, 0.0, 0.0], [0.0, 12.216, 0.0], [1.598, -2.474, 42.312]], "species": ["As", "Mg", "Mg", "Mg", "As", "La", "La", "As", "As", "Mg", "Mg", "As", "As", "As", "La", "La", "In", "La", "In", "As", "La", "La", "In", "In", "As", "As", "In", "Mg", "In", "In", "In", "As", "In", "As", "In", "In", "As", "As", "As", "In", "In", "In", "In", "As", "In", "As", "In", "As", "In", "As", "In", "As", "In", "As", "In", "As", "In", "As", "In", "As", "In", "As", "In", "As", "In", "As", "In", "As", "In", "As", "In", "As", "In", "As", "In", "As", "In", "As", "In", "As", "In", "As", "In", "As", "In", "As", "In", "As", "In", "As", "In", "As", "In", "As", "As", "In", "In", "As", "As", "In", "In", "In", "As", "As", "As", "In", "In", "In", "In", "As", "In", "In", "La", "As", "La", "La", "In", "As", "As", "La", "La", "In", "Mg", "As", "As", "Mg", "Mg", "Mg", "La", "As", "La", "In", "Mg", "As", "La", "La", "La", "As", "Mg", "Mg", "Mg", "La", "La", "La", "Mg", "Mg", "Mg", "La", "La", "La", "Mg", "Mg", "Mg", "La", "La", "La"], "cartesian_positions_angstrom": [[2.925, 8.776, -18.497], [0.712, 3.439, -17.404], [0.511, 10.525, -17.611], [0.382, 7.074, -17.385], [5.17, 2.962, -16.732], [2.863, 1.12, -16.317], [3.505, 5.428, -16.111], [6.321, 6.706, -16.18], [5.58, 10.971, -16.204], [3.228, 9.369, -15.904], [7.66, 0.433, -15.421], [1.649, 7.424, -14.989], [1.563, 3.434, -14.724], [1.282, 11.19, -15.017], [7.275, 4.087, -14.7], [7.651, 8.67, -14.327], [4.03, 2.69, -13.257], [4.734, 11.631, -13.432], [1.9, 9.603, -12.881], [6.841, 1.521, -13.053], [1.1, 1.052, -12.633], [1.906, 5.653, -12.505], [4.318, 8.217, -12.376], [5.131, 5.443, -12.374], [7.68, 6.016, -12.346], [6.346, 9.852, -11.641], [0.01, 8.762, -10.809], [6.801, 0.201, -10.642], [3.255, 12.05, -10.45], [-0.132, 4.503, -10.148], [2.334, 2.884, -10.116], [0.547, 11.451, -10.031], [2.574, 7.828, -9.868], [4.08, 4.91, -9.883], [6.14, 3.157, -9.694], [4.937, 9.493, -9.246], [6.444, 1.484, -7.59], [6.497, 7.812, -7.693], [2.232, 1.676, -7.628], [8.538, 5.964, -7.692], [4.301, 12.148, -7.599], [0.109, 0.081, -7.548], [4.432, 6.178, -7.451], [2.106, 7.424, -7.332], [2.16, 3.054, -5.399], [0.0, 10.689, -5.399], [2.16, 9.162, -5.399], [0.0, 4.581, -5.399], [6.478, 3.054, -5.399], [4.319, 10.689, -5.399], [6.478, 9.162, -5.399], [4.319, 4.581, -5.399], [4.319, 6.108, -3.239], [2.16, 1.527, -3.239], [4.319, 12.216, -3.239], [2.16, 7.635, -3.239], [0.0, 6.108, -3.239], [6.478, 1.527, -3.239], [0.0, 12.216, -3.239], [6.478, 7.635, -3.239], [6.478, 9.162, -1.08], [4.319, 4.581, -1.08], [6.478, 3.054, -1.08], [4.319, 10.689, -1.08], [2.16, 9.162, -1.08], [0.0, 4.581, -1.08], [2.16, 3.054, -1.08], [0.0, 10.689, -1.08], [0.0, 0.0, 1.08], [6.478, 7.635, 1.08], [0.0, 6.108, 1.08], [6.478, 1.527, 1.08], [4.319, 0.0, 1.08], [2.16, 7.635, 1.08], [4.319, 6.108, 1.08], [2.16, 1.527, 1.08], [2.16, 3.054, 3.239], [0.0, 10.689, 3.239], [2.16, 9.162, 3.239], [0.0, 4.581, 3.239], [6.478, 3.054, 3.239], [4.319, 10.689, 3.239], [6.478, 9.162, 3.239], [4.319, 4.581, 3.239], [4.319, 6.108, 5.399], [2.16, 1.527, 5.399], [4.319, 0.0, 5.399], [2.16, 7.635, 5.399], [0.0, 6.108, 5.399], [6.478, 1.527, 5.399], [0.0, 0.0, 5.399], [6.478, 7.635, 5.399], [6.402, 3.198, 7.412], [0.012, 4.573, 7.511], [8.558, 10.589, 7.456], [2.188, 9.229, 7.532], [2.203, 3.026, 7.579], [4.437, 10.663, 7.547], [4.244, 4.675, 7.668], [6.467, 8.888, 7.787], [8.41, 6.343, 9.429], [0.097, -0.007, 9.476], [1.977, 7.807, 9.737], [6.726, 1.821, 9.622], [2.353, 1.406, 9.716], [4.815, 12.077, 9.779], [3.932, 6.048, 10.013], [6.105, 7.709, 10.569], [7.337, 4.078, 11.208], [8.528, 10.859, 11.788], [1.398, 2.657, 11.889], [5.915, 9.773, 12.666], [0.568, 8.053, 12.321], [2.822, 4.901, 12.266], [6.799, 0.864, 12.445], [2.711, 11.616, 12.144], [5.202, 3.952, 13.374], [2.924, 9.192, 13.821], [4.322, 1.226, 13.995], [8.505, 4.162, 14.31], [3.258, 6.429, 14.762], [7.229, 9.169, 15.478], [1.926, 1.635, 14.896], [0.088, 6.932, 15.15], [1.864, 11.917, 16.79], [8.001, -0.03, 15.602], [1.552, 9.206, 16.057], [6.275, 6.105, 16.367], [4.594, 10.932, 15.731], [2.142, 3.964, 16.375], [5.004, 2.732, 16.537], [3.72, 6.871, 17.916], [5.971, 8.6, 18.046], [6.298, 0.35, 17.832], [0.58, 6.423, 18.072], [-0.086, 10.61, 18.624], [0.42, 2.192, 18.037], [6.965, 4.39, 18.395], [3.004, 4.154, 19.143], [3.038, 9.106, 19.499], [3.046, 0.15, 19.195], [5.766, 6.375, 20.487], [5.863, 10.852, 20.542], [5.853, 2.192, 20.204], [8.49, 4.328, 20.822], [8.372, 8.42, 21.149], [8.583, 0.46, 21.165], [2.366, 6.374, 21.75], [2.474, 10.852, 22.296], [2.481, 2.282, 21.856], [5.11, 3.978, 22.818], [5.042, 8.757, 22.975], [5.162, 0.686, 23.32], [7.606, 6.313, 24.016], [7.937, 10.591, 23.851], [8.095, 2.464, 23.685]]}}, {"contact_face": "(110)", "contact_strains_percent": [-6.0, -6.0], "area_angstrom2": 79.1, "formula": "As37In32La22Mg20", "electron_barrier_eV": -0.63, "hole_barrier_eV": 0.88, "interface_energy_J_per_m2": -2.22, "rough_electron_barriers_at_the_semiconductors_upper_and_lower_faces_from_the_field_in_its_middle_eV": [-0.89, -0.37], "depth_of_the_deepest_atom_whose_bonding_differs_from_the_bulks_angstrom": 4.3, "k_mesh": [4, 4, 1], "largest_force_eV_per_angstrom": 0.051, "relaxation_settled": true, "thickest_mixed_layer_angstrom": 7.4, "contact_atoms": 42, "contact_atoms_over_3.6_angstrom_from_the_semiconductors": 5, "structure_from_the_learned_potential": {"lattice_angstrom": [[4.319, 6.108, 0.0], [-8.638, 6.108, 0.0], [-0.906, 3.871, 39.765]], "species": ["As", "La", "Mg", "Mg", "Mg", "La", "La", "As", "Mg", "La", "La", "Mg", "La", "Mg", "As", "Mg", "As", "As", "Mg", "As", "In", "La", "La", "La", "In", "In", "In", "In", "As", "As", "In", "In", "As", "In", "As", "In", "As", "In", "As", "In", "As", "In", "As", "In", "As", "In", "As", "In", "As", "In", "As", "In", "As", "In", "As", "In", "As", "In", "As", "In", "As", "In", "As", "In", "As", "In", "As", "In", "As", "In", "In", "In", "As", "As", "As", "As", "As", "As", "In", "In", "In", "La", "La", "La", "Mg", "La", "As", "As", "La", "In", "Mg", "Mg", "Mg", "La", "As", "As", "La", "La", "Mg", "La", "Mg", "Mg", "Mg", "Mg", "Mg", "Mg", "Mg", "La", "La", "La", "La"], "cartesian_positions_angstrom": [[-2.484, 6.043, -17.678], [-0.251, 0.886, -17.166], [-6.312, 9.43, -17.117], [-5.164, 6.06, -16.813], [-3.4, 3.384, -17.021], [-2.892, 9.126, -16.617], [0.475, 6.227, -16.275], [-0.027, 3.417, -15.51], [-5.113, 11.009, -14.585], [-2.46, 5.65, -14.487], [-6.739, 7.442, -14.238], [-1.81, 1.818, -14.117], [-0.707, 9.468, -13.647], [-3.814, 8.517, -13.206], [0.008, 6.697, -12.955], [0.316, 4.122, -12.927], [-4.6, 6.117, -12.307], [-5.859, 9.996, -12.182], [-3.389, 11.108, -11.971], [-0.083, 1.438, -11.977], [-2.39, 3.624, -11.802], [2.001, 6.404, -10.584], [-2.098, 6.809, -10.484], [-6.234, 7.695, -10.339], [-4.986, 4.19, -10.133], [-3.587, 9.65, -9.386], [-1.884, 3.782, -9.012], [-0.14, 5.949, -7.693], [-2.218, 7.748, -7.651], [2.218, 7.543, -7.665], [-4.171, 12.033, -7.68], [-4.294, 5.968, -7.64], [-6.447, 7.623, -7.487], [-2.16, 9.162, -5.399], [-4.319, 4.581, -5.399], [-6.478, 9.162, -5.399], [-4.319, 10.689, -5.399], [-2.16, 3.054, -5.399], [0.0, 4.581, -5.399], [-4.319, 6.108, -3.239], [-2.16, 7.635, -3.239], [-8.638, 6.108, -3.239], [-6.478, 7.635, -3.239], [0.0, 6.108, -3.239], [-2.16, 1.527, -3.239], [-2.16, 9.162, -1.08], [-4.319, 4.581, -1.08], [-6.478, 9.162, -1.08], [-4.319, 10.689, -1.08], [-2.16, 3.054, -1.08], [0.0, 4.581, -1.08], [-4.319, 6.108, 1.08], [-2.16, 7.635, 1.08], [-8.638, 6.108, 1.08], [-6.478, 7.635, 1.08], [0.0, 6.108, 1.08], [-2.16, 1.527, 1.08], [-2.16, 9.162, 3.239], [-4.319, 4.581, 3.239], [-6.478, 9.162, 3.239], [-4.319, 10.689, 3.239], [-2.16, 3.054, 3.239], [0.0, 4.581, 3.239], [-4.319, 6.108, 5.399], [-2.16, 7.635, 5.399], [-8.638, 6.108, 5.399], [-6.478, 7.635, 5.399], [0.0, 6.108, 5.399], [-2.16, 1.527, 5.399], [2.111, 3.186, 7.39], [-2.149, 9.169, 7.508], [-2.13, 3.06, 7.51], [-4.305, 10.696, 7.628], [-4.302, 4.577, 7.636], [-0.039, 4.668, 7.703], [-6.472, 7.772, 9.523], [2.134, 7.626, 9.724], [-2.139, 7.68, 9.772], [-4.316, 6.102, 9.823], [-4.313, 12.155, 9.846], [-0.015, 5.97, 10.094], [-4.3, 3.189, 11.049], [-0.004, 2.966, 11.182], [-4.307, 9.234, 11.125], [-6.437, 6.308, 11.959], [-2.237, 6.383, 12.886], [-2.208, 3.282, 13.24], [-2.077, 9.954, 13.137], [2.016, 6.22, 13.038], [-6.397, 8.884, 13.527], [-0.207, 2.345, 14.717], [-0.107, 9.184, 14.679], [-3.993, 9.372, 14.849], [-6.025, 6.289, 15.345], [-0.236, 6.324, 15.067], [-4.782, 12.052, 15.56], [1.805, 4.183, 16.794], [-1.998, 7.513, 17.244], [1.493, 7.534, 16.622], [0.016, 1.568, 18.026], [-1.723, 4.275, 16.376], [-3.396, 10.564, 17.542], [-4.484, 4.421, 17.636], [-3.029, 5.694, 20.147], [1.0, 2.894, 20.649], [-1.446, 8.32, 20.684], [3.37, 5.439, 20.306], [-2.401, 2.552, 19.727], [-6.25, 5.656, 20.171], [0.294, 5.809, 19.43], [-4.748, 8.315, 19.482]]}, "structure_relaxed_in_r2scan": {"lattice_angstrom": [[4.319, 6.108, 0.0], [-8.638, 6.108, 0.0], [-0.975, 3.947, 39.914]], "species": ["As", "La", "Mg", "Mg", "Mg", "La", "La", "As", "Mg", "La", "La", "Mg", "La", "Mg", "As", "Mg", "As", "As", "Mg", "As", "In", "La", "La", "La", "In", "In", "In", "In", "As", "As", "In", "In", "As", "In", "As", "In", "As", "In", "As", "In", "As", "In", "As", "In", "As", "In", "As", "In", "As", "In", "As", "In", "As", "In", "As", "In", "As", "In", "As", "In", "As", "In", "As", "In", "As", "In", "As", "In", "As", "In", "In", "In", "As", "As", "As", "As", "As", "As", "In", "In", "In", "La", "La", "La", "Mg", "La", "As", "As", "La", "In", "Mg", "Mg", "Mg", "La", "As", "As", "La", "La", "Mg", "La", "Mg", "Mg", "Mg", "Mg", "Mg", "Mg", "Mg", "La", "La", "La", "La"], "cartesian_positions_angstrom": [[-2.487, 6.079, -17.762], [-0.287, 0.907, -17.159], [-6.331, 9.408, -17.117], [-5.164, 6.062, -16.834], [-3.473, 3.432, -17.094], [-2.85, 9.123, -16.56], [0.488, 6.209, -16.336], [-0.022, 3.426, -15.489], [-5.24, 10.973, -14.568], [-2.426, 5.663, -14.513], [-6.809, 7.386, -14.201], [-1.825, 1.792, -14.111], [-0.748, 9.448, -13.646], [-3.869, 8.499, -13.306], [0.042, 6.669, -12.987], [0.284, 4.073, -12.902], [-4.499, 6.083, -12.319], [-5.894, 9.922, -12.155], [-3.458, 11.044, -12.001], [-0.118, 1.367, -11.951], [-2.379, 3.591, -11.754], [1.945, 6.356, -10.554], [-2.109, 6.876, -10.472], [-6.235, 7.586, -10.32], [-5.013, 4.17, -10.127], [-3.686, 9.633, -9.345], [-1.847, 3.853, -8.986], [-0.116, 5.981, -7.706], [-2.219, 7.745, -7.614], [2.241, 7.608, -7.66], [-4.204, 12.072, -7.686], [-4.313, 5.963, -7.69], [-6.462, 7.644, -7.472], [-2.16, 9.162, -5.399], [-4.319, 4.581, -5.399], [-6.478, 9.162, -5.399], [-4.319, 10.689, -5.399], [-2.16, 3.054, -5.399], [0.0, 4.581, -5.399], [-4.319, 6.108, -3.239], [-2.16, 7.635, -3.239], [-8.638, 6.108, -3.239], [-6.478, 7.635, -3.239], [0.0, 6.108, -3.239], [-2.16, 1.527, -3.239], [-2.16, 9.162, -1.08], [-4.319, 4.581, -1.08], [-6.478, 9.162, -1.08], [-4.319, 10.689, -1.08], [-2.16, 3.054, -1.08], [0.0, 4.581, -1.08], [-4.319, 6.108, 1.08], [-2.16, 7.635, 1.08], [-8.638, 6.108, 1.08], [-6.478, 7.635, 1.08], [0.0, 6.108, 1.08], [-2.16, 1.527, 1.08], [-2.16, 9.162, 3.239], [-4.319, 4.581, 3.239], [-6.478, 9.162, 3.239], [-4.319, 10.689, 3.239], [-2.16, 3.054, 3.239], [0.0, 4.581, 3.239], [-4.319, 6.108, 5.399], [-2.16, 7.635, 5.399], [-8.638, 6.108, 5.399], [-6.478, 7.635, 5.399], [0.0, 6.108, 5.399], [-2.16, 1.527, 5.399], [2.102, 3.172, 7.44], [-2.14, 9.223, 7.492], [-2.122, 3.092, 7.513], [-4.318, 10.715, 7.587], [-4.288, 4.619, 7.599], [-0.028, 4.7, 7.694], [-6.472, 7.715, 9.551], [2.147, 7.674, 9.7], [-2.1, 7.778, 9.728], [-4.198, 6.101, 9.833], [-4.38, 12.156, 9.844], [-0.037, 6.02, 10.145], [-4.241, 3.205, 11.093], [0.018, 3.02, 11.175], [-4.319, 9.259, 11.089], [-6.404, 6.293, 11.937], [-2.249, 6.455, 12.879], [-2.168, 3.276, 13.324], [-2.085, 9.964, 13.08], [2.026, 6.224, 13.036], [-6.347, 8.911, 13.5], [-0.151, 2.265, 14.743], [-0.182, 9.074, 14.678], [-3.895, 9.315, 14.891], [-5.983, 6.284, 15.325], [-0.198, 6.218, 15.068], [-4.761, 11.972, 15.559], [1.867, 4.081, 16.812], [-2.08, 7.379, 17.235], [1.433, 7.463, 16.7], [0.024, 1.515, 18.049], [-1.844, 4.218, 16.142], [-3.332, 10.529, 17.546], [-4.511, 4.26, 17.666], [-3.112, 5.674, 20.238], [0.959, 2.895, 20.802], [-1.489, 8.481, 20.618], [3.329, 5.457, 20.478], [-2.388, 2.546, 19.807], [-6.298, 5.756, 20.203], [0.234, 5.824, 19.61], [-4.767, 8.389, 19.573]]}}], "notes_on_the_results": {"notes": ["in cell 2 the two interfaces together are rich in the semiconductor's anions, as the search could choose among a face's endings and add atoms; a real contact with fewer to draw on could have another barrier", "at electron barriers under 0.11 eV the Fermi level is inside r²SCAN's own conduction band, whose electrons may hold the barrier up", "in all of its cells the two crystals have mixed, so the interface isn't abrupt: the barrier there is that of the mixed layer found, and not of the contact's own crystal and face, and the interface energy includes the heat of that reaction, as far as this thin cell and short search let it go", "the search could add or remove atoms at the chemical potentials given, as if from a reservoir, and the interface energy includes what that gained; had the two crystals been their only source, with pure elements left over, the same cells would give −2.04 J/m², or less if those elements reacted in turn"]}, "run_times": ["structure search with the learned potential PET-MAD, 2 runs (111 to 156 atoms): 791 to 806 s each on 16 vCPUs (AMD EPYC).", "r²SCAN relaxation in our DFT code, 2 runs (111 to 156 atoms): 572 to 827 s each on 16 vCPUs (Intel Xeon).", "r²SCAN single point in our DFT code (156 atoms): 251 s on 60 vCPUs (AMD EPYC).", "r²SCAN single point in our DFT code (111 atoms): 386 s on 16 vCPUs (Intel Xeon)."]}